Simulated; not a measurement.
{"formula": "PdAgAuSn2", "space_group": "P4/nmm", "property": "relaxed structure and formation energy", "method": {"name": "r²SCAN", "program": "dft", "known_error": "On alloys and other crystals with few anions or none in our tests, it missed measured formation enthalpies by 0.05 eV per atom and volumes by 1.5% on average. Its competing phases and elements may have used any of our builds. Put on one zero, their energies agreed within 0.13 meV per atom in nine of ten, but about one magnetic run in fifty ended in another state."}, "notes": ["A learned potential took the relaxation's first steps, and DFT finished it. No distortion of lower symmetry was looked for, except any that an order of spins or orbitals brings, so the crystal may be unstable against one.", "The values with spin–orbit coupling rest on a further run, with no atom moved. All the others leave it out.", "The hull is built from a list of measured and predicted phases of these elements, in the same method. Most of those were relaxed by a learned potential and then loosely by DFT, which in a few left the potential's cell as it was.", "In our tests the cohesive energies of 22 transition metals missed by 0.4 eV per atom on average, and a compound carries its elements' errors in proportion.", "The states at the Fermi level are averaged over about 0.1 eV.", "A label such as Sn1 counts that element's sites, in the structure's order.", "The formation energy is relative to fcc Pd (ferromagnetic in r²SCAN, unlike the real metal; the moments lower that metal by about 10 meV per Pd atom), fcc Ag, fcc Au and grey Sn.", "Our list of phases has no other structure of this formula, so none was compared.", "r²SCAN puts grey tin, the reference for Sn, about 0.1 eV per atom too far below white tin, the metal (against the real difference in Mehl et al., arXiv:2010.07168). So a metal's formation energy can be about 0.1 eV too high for each Sn atom, as our fit to measured intermetallics also finds, with a wide scatter. That changes its energy above the hull only where elemental Sn is a competing phase."], "values": {"formation_energy_eV_per_atom": -0.147, "energy_above_hull_meV_per_atom": 115, "cohesive_energy_eV_per_atom": 3.53, "band_gap_eV": 0.0, "states_at_fermi_level_per_eV_per_atom": 0.34, "unenhanced_sommerfeld_coefficient_mJ_per_K2_per_mol_of_atoms": 0.8, "density_g_per_cm3": 10.67, "volume_Å3_per_atom": 20.18, "magnetic_order": "none", "formation_energy_with_spin_orbit_eV_per_atom": -0.147, "band_gap_with_spin_orbit_eV": 0.0, "states_at_fermi_level_with_spin_orbit_per_eV_per_atom": 0.33, "dimensions_of_bonding": 3, "is_polar": false, "nearest_neighbours_Å": {"Pd–Sn": 2.67, "Ag–Ag": 2.74, "Au–Sn": 2.83}, "neighbours": {"Pd": "6 Sn (1 at 2.67, 1 at 2.80 and 4 at 2.84 Å) and 4 Pd at 3.36 Å", "Ag": "4 Ag at 2.74 Å and 4 Au at 2.92 Å", "Au": "5 Sn (1 at 2.83 and 4 at 2.84 Å) and 4 Ag at 2.92 Å", "Sn1": "1 Pd at 2.80 Å, 4 Au at 2.84 Å and 4 Sn at 3.44 Å", "Sn2": "5 Pd (1 at 2.67 and 4 at 2.84 Å), 1 Au at 2.83 Å and 4 Sn at 3.44 Å"}, "shortest_distances_of_other_pairs_Å": {"Ag–Sn": 3.51, "Au–Au": 3.88}, "lowest_mixture_of_other_formulas": [{"formula": "PdAuSn2", "space_group": "P-3m1", "share_of_atoms": 0.8, "formation_energy_eV_per_atom": -0.327, "structure_is_from": "the Materials Project"}, {"formula": "Ag", "share_of_atoms": 0.2}], "energy_above_that_mixture_meV_per_atom": 115}, "structure": {"origin_choice": 2, "cell": {"a": 3.878, "c": 13.419}, "sites": [["Pd", "2c", 0.25, 0.25, 0.4274], ["Ag", "2a", 0.75, 0.25, 0], ["Au", "2c", 0.25, 0.25, 0.8373], ["Sn", "2c", 0.25, 0.25, 0.2184], ["Sn", "2c", 0.25, 0.25, 0.6268]], "relaxed_in": "r²SCAN", "before_relaxation": {"source": "a calculated one from the Alexandria database", "space_group": "P4/nmm", "origin_choice": 2, "cell": {"a": 3.924, "c": 13.505}, "sites": [["Pd", "2c", 0.25, 0.25, 0.4265], ["Ag", "2a", 0.75, 0.25, 0], ["Au", "2c", 0.25, 0.25, 0.8385], ["Sn", "2c", 0.25, 0.25, 0.2175], ["Sn", "2c", 0.25, 0.25, 0.6272]]}}, "notes_on_the_results": {"notes": ["No lower state came from starting with parallel or opposed spins."]}, "run_times": {"relaxation_and_ground_state": ["The learned potential PET-MAD, first guess at the structure, which DFT may not use (10 atoms): 12 s on 4 vCPUs (AMD EPYC).", "r²SCAN single point, 10 runs (10 atoms): from 5 s (196 k-points, light settings) to 45 s (243 k-points, spin-polarised, light settings) on 4 vCPUs, summing to 3.4 min.", "r²SCAN single point, 3 runs (20 atoms, spin-polarised, light settings): from 12 s (98 k-points) to 69 s (128 k-points) on 16 vCPUs, summing to 99 s.", "r²SCAN relaxation (10 atoms, 196 k-points, 7 steps): 13 s on 16 vCPUs (Intel Xeon).", "r²SCAN single point with band energies (10 atoms, 196 k-points, bands at 130 k-points): 11 s on 16 vCPUs (AMD EPYC).", "r²SCAN single point with density of states (10 atoms, 128 k-points, 1,024-point k-mesh for the density of states): 20 s on 4 vCPUs (Intel Xeon).", "r²SCAN+SOC single point with density of states (10 atoms, 128 k-points, 1,024-point k-mesh for the density of states): 21 s on 16 vCPUs (AMD EPYC).", "Together these used 54 vCPU-minutes."]}}